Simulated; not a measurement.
{"formula": "Ag2CuMnF8", "space_group": "I-4m2", "property": "band gap", "method": {"name": "HSE06, without phonons or spin–orbit coupling", "program": "dft", "known_error": "In our tests on 44 magnetic insulators of 3d metals, HSE06 missed the measured gap, mostly an edge of absorption, by 0.7 eV on average, and was usually too wide."}, "notes": ["HSE06 can hold up moments and open a false gap in a compound that is really a metal, as many with one d electron or a mixed valence are.", "The remaining notes are on the crystal's structure and ground state.", "r²SCAN+U can choose the wrong magnetic order, or give one to a crystal that really has none."], "caution": "The crystal's structure or ground state is in some doubt; see the notes after the results.", "values": {"band_gap_eV": 0.8, "gap_type": "direct", "valence_top_at": "Γ", "conduction_bottom_at": "Γ", "least_direct_gap_eV": 0.8, "sizes_of_the_largest_moments_within_atomic_spheres_μB": {"Mn": 3.25}}, "structure": {"cell": {"a": 6.148, "c": 8.45}, "sites": [["Ag", "2a", 0, 0, 0], ["Ag", "2c", 0, 0.5, 0.25], ["Cu", "2b", 0, 0, 0.5], ["Mn", "2d", 0, 0.5, 0.75], ["F", "8i", 0.2052, 0, 0.223], ["F", "8i", 0.2912, 0, 0.5243]], "relaxed_in": "r²SCAN+U (U = 1.7 eV on Mn)", "starting_structure": "a calculated one from the Alexandria database"}, "ground_state": {"method": "r²SCAN+U", "program": "dft", "energy_above_hull_meV_per_atom": 129, "band_gap_eV": 0.0, "magnetic_order": "ferromagnetic", "kind_of_order_is_decided_in_this_method": false}, "notes_on_the_results": {"notes": ["Both edges belong to the majority spin.", "The structure was relaxed as a metal's, since r²SCAN+U leaves it no gap.", "The remaining notes are on the crystal's structure and ground state.", "The magnetic order is undecided, since the lowest states are too close to rank with confidence.", "The Mn ions lie on a symmetry axis and, by a rough count from the net moment, may have their d level partly filled. Uniform strains that split it led to no clearly lower state, but no run started from a Jahn–Teller distortion that alternates from ion to ion. So r²SCAN+U could have missed a gap that needs such a distortion, or an order of the orbitals or charges.", "The crystal comes out as a metal with its U, which suits insulators: a U favours moments, and an order of charges or orbitals that would open a gap can be missed."]}, "run_times": {"this_property": ["HSE06 single point with band energies, 3 runs (12 atoms, 5×5×5 k-mesh, spin-polarised): from 75 s (bands at 3 k-points) to 2.2 min (bands at 9 k-points) on 16 vCPUs, summing to 4.9 min.", "PBEsol+U single point, 2 runs (12 atoms, 16 k-points, spin-polarised): 7 to 9 s each on 4 vCPUs (AMD EPYC).", "PBEsol+U search for the lowest filling of the orbitals (12 atoms, 16 k-points, spin-polarised, light settings): 7 s on 4 vCPUs (AMD EPYC).", "Together these used 79 vCPU-minutes."]}}